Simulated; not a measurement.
{"formula": "YCrF6", "space_group": "Fm-3m", "property": "altermagnetism and spin splitting", "method": {"name": "r²SCAN+U (U = 1 eV on Cr)", "program": "dft", "known_error": "Its classing of a given order agreed with a second analysis for all 137 antiferromagnets in our tests, so it is as sure as the calculated order and structure."}, "notes": ["These values belong to the calculated collinear order, which may well not be the real one, and another order would have others.", "The remaining notes are on the crystal's structure and ground state.", "In our tests on five chlorides and bromides, the gap in r²SCAN with a U was up to 1.5 eV too narrow. We have tested no fluoride, whose gap may be several eV too narrow.", "r²SCAN+U can choose the wrong magnetic order, or give one to a crystal that really has none."], "structure": {"cell": {"a": 8.153}, "sites": [["Y", "4a", 0, 0, 0], ["Cr", "4b", 0.5, 0.5, 0.5], ["F", "24e", 0.266, 0, 0]], "relaxed_in": "r²SCAN+U (U = 1 eV on Cr)", "starting_structure": "a calculated one, made by putting other elements into a structure from the Materials Project or the Crystallography Open Database and relaxing it with the learned potential PET-OMat"}, "values": {"is_altermagnet": false, "largest_spin_moment_within_a_sphere_μB": 2.41}, "ground_state": {"method": "r²SCAN+U", "program": "dft", "energy_above_hull_meV_per_atom": 47, "magnetic_order": "antiferromagnetic"}, "notes_on_the_results": {"notes": ["In the calculated order, spins are opposed in 2/3 of the Cr–Cr pairs at 5.77 Å and in none at 8.15 Å. The real crystal's pattern can be another.", "It isn't an altermagnet, since a translation takes one spin's atoms to the other's, which makes the two spins' bands the same at every k-point. None of the orders that were searched is one."]}}